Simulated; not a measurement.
{"formula": "Tl2PO3", "space_group": "Pbca", "property": "Bader charges", "method": {"name": "r²SCAN, with Bader's analysis of the density", "program": "our DFT code", "known_error": "In our tests on over 100 crystals, our DFT code's and VASP's mean charges of an element differed by 0.01 e in the median, and by about 0.3 e at most, in perchlorates, where our DFT code's match a calculation with all the electrons."}, "notes": ["A Bader charge is not an oxidation state: in a salt it's usually smaller, and in an alloy it also counts how the atoms share the space.", "Our own script averages the atoms' charges, and gives any maximum of the density on a bond between two like atoms of a non-metal or metalloid to those atoms.", "The values leave out spin–orbit coupling.", "The remaining notes are on the crystal's structure and ground state.", "The gap in r²SCAN is typically 20 to 30% too narrow, by our tests.", "With spin–orbit coupling a gap in r²SCAN is usually too narrow, so it needn't be nearer the real one than the gap without."], "caution": "The crystal's structure or ground state is in some doubt; see the notes after the results.", "values": {"mean_charges_e": {"Tl": 0.76, "P": 3.02, "O": -1.51}, "mean_basin_volumes_Å3": {"Tl": 29.3, "P": 5.5, "O": 16.2}}, "structure": {"cell": {"a": 5.424, "b": 13.197, "c": 12.608}, "sites": [["Tl", "8c", -0.0006, 0.0753, 0.1501], ["Tl", "8c", 0.061, 0.2177, 0.8593], ["P", "8c", 0.0232, 0.0643, 0.5548], ["O", "8c", 0.0905, 0.5336, 0.839], ["O", "8c", 0.1068, 0.6572, 0.9928], ["O", "8c", 0.1937, 0.5789, 0.5598]], "relaxed_in": "r²SCAN", "starting_structure": "a calculated one from the Materials Project"}, "ground_state": {"method": "r²SCAN", "program": "our DFT code", "energy_above_hull_meV_per_atom": 35, "magnetic_order": "none"}, "notes_on_the_results": {"notes": ["The remaining notes are on the crystal's structure and ground state.", "The ground state's band edges weren't searched for again with spin–orbit coupling, so its gap with that may be too wide."]}, "run_times": {"this_property": ["Our DFT code, r²SCAN single point with Bader charges (48 atoms, 40 k-points): 40 s on 16 vCPUs (AMD EPYC)."]}}